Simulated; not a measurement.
{"formula": "ScPt2Ge", "space_group": "P6_3/mmc", "property": "optical response and colour of a metal", "method": {"name": "r²SCAN", "program": "dft", "known_error": "In our tests on 21 metals, its reflectance near 633 nm missed the measured one by 4 percentage points in the median, but by 19 to 28 in copper, TiN and AuAl₂, and in an earlier test by 38 in VN."}, "notes": ["The spectrum is that of independent particles, without local fields or spin–orbit coupling. The free electrons' damping isn't calculated, but taken as 0.1 eV. The transitions between bands are smeared by 0.1 eV, and their lifetimes, which would smooth peaks and dips, are left out.", "A reflectance is a flat surface's at normal incidence, and the colour is that of its mirror reflection in daylight. They and ε are means over polarisations. The film is free-standing and has that mean ε, and the sunlight is AM1.5G. The sphere is far smaller than the wavelength, and a value for a range is a mean over photon energy. The dip is the lowest clear local minimum from 390 to 750 nm, and its place is only rough.", "The lowest plasmon is taken as the first energy at which ε₁ rises through zero with an ε₂ under 2, or under 5 if that zero is sharp. The strongest peak of energy loss can lie far higher. Over 8 eV ε₁ often grazes zero, so the plasmon can be many eV wide, and another zero could have counted. Its energy hasn't been tested against measurement."], "values": {"unscreened_plasma_energy_of_free_electrons_eV": 4.47, "least_unscreened_plasma_energy_over_polarisations_eV": 2.27, "polarisation_of_plasmon_and_onset": "across c", "lowest_plasmon_eV": 14.14, "interband_onset_eV": null, "reflectance_percent": {"450 nm": 38, "550 nm": 39, "633 nm": 47, "650 nm": 50}, "permittivity_at_633_nm": {"ε1": 0.73, "ε2": 12}, "dip_in_reflectance": {"wavelength_nm": 480, "reflectance_percent": 34}, "interband_ε2": {"0.5 eV": 44, "0.75 eV": 19, "1 eV": 8.9, "1.25 eV": 28, "1.5 eV": 24, "2 eV": 12, "3 eV": 16, "5 eV": 10}, "colour_CIELAB": {"L*": 69, "a*": 8, "b*": 2, "C*": 9}, "sunlight_absorbed_by_an_opaque_piece_percent": 48, "daylight_through_a_10_nm_film_percent": 39, "width_of_hyperbolic_range_eV": 0.12, "absorption_of_a_small_sphere_in_water_um2_per_um3": {"400 to 700 nm": 14, "700 to 1350 nm": 5.7}, "mean_interband_ε2_from_800_to_2500_nm": 22}, "structure": {"cell": {"a": 4.252, "c": 8.699}, "sites": [["Sc", "2c", "1/3", "2/3", 0.25], ["Pt", "4f", "1/3", "2/3", 0.5878], ["Ge", "2a", 0, 0, 0]], "relaxed_in": "r²SCAN", "starting_structure": "a guess, made by putting other elements into a known structure and scaling its cell"}, "ground_state": {"method": "r²SCAN", "program": "dft", "energy_above_hull_meV_per_atom": 29, "magnetic_order": "none"}, "notes_on_the_results": {"notes": ["The free electrons' plasma energy is 4.47 eV (5.2 across c and 2.3 along c). The plasmon is given for light polarised across c, where the crystal conducts best. That polarisation's ε₁ first rises through zero at 1.09 eV, but with an ε₂ of 16 that is too damped to count as a plasmon. The lowest zero that is sharp, or has little loss, is the plasmon at 14.14 eV.", "Up to 8 eV, the mean ε₂ of the transitions between bands has local peaks of 30 at 1.4 eV and 16 at 3.2 eV. For light polarised across c, the ε₂ of the transitions between bands is already over 1 at 0.3 eV, the lowest energy that is looked at, so no onset is given. A clear window, in which it stays under 1 just above the plasmon, is looked for only where the plasmon lies under 5 eV.", "At 633 nm, by axis, ε is −2.4 + 11i across c and 7.0 + 16i along c. Depending on the polarisation, it reflects 49% across c and 45% along c, a contrast of 4 points.", "Between 0.5 and 5 eV, a small sphere of it in water absorbs with its most prominent peak at 2.24 eV, where its cross-section for each volume is 18 μm² per μm³ and ε is 1.4 + 9.4i for the polarisation that absorbs most. By 5 eV that cross-section has risen further, to 47. The sphere's plasmon needs ε₁ near −3.5 and a small ε₂.", "From 0.87 eV to 0.99 eV the crystal is hyperbolic: ε₁ is negative for one polarisation and positive for another, and in both larger in size than ε₂. The loss matters least at 0.92 eV, where ε is −23 + 16i across c and 13 + 8.7i along c. Its lower end is set by the positive ε₁, and just beyond it ε is 11 + 11i along c. Its upper end is set by the negative ε₁, and just beyond it ε is −12 + 13i across c.", "The remaining notes are on the crystal's structure and ground state.", "The crystal lies 29 meV per atom above another structure of this formula, one built by analogy with a form of ScPt₂Si, in space group Cmcm."]}, "run_times": {"this_property": ["r²SCAN single point with independent-particle optics (8 atoms, 500 k-points, 133 bands, k·p interpolation between the k-points): 76 s on 4 vCPUs (AMD EPYC)."]}}